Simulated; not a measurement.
{"formula": "KScS2", "space_group": "R-3m", "property": "Seebeck coefficient against doping and temperature", "of": {"carriers": "electrons"}, "method": {"name": "Boltzmann equation at a constant relaxation time, on HSE06's bands with spin–orbit coupling, as our own script fitted them to its levels and r²SCAN's", "program": "The DFT code and BoltzTraP2 26.3.1", "known_error": "In our only tests with gaps over 1 eV in r²SCAN, on three oxides and TiCoSb, whose gaps reach 2.2 eV, it fell short of all 14 measured coefficients, typically by a third."}, "notes": ["BoltzTraP2 interpolated the bands from 273 k-points that symmetry leaves distinct, and misses further points near the edges by about 1 meV.", "Each mass is that of one parabolic band with as many electrons and the same conductivity or Seebeck coefficient.", "The values without an axis are for grains of all orientations side by side.", "While one sign of carrier conducts, the coefficient depends on how the relaxation time changes with energy, and not on its length. The second set of values has scattering in proportion to the density of states, which in doped crystals missed measurements by more, nearly always falling short, and sometimes had the wrong sign.", "Doping only moves the Fermi level in the static crystal's bands, which is crude at 10²¹ per cm³. Phonon drag and polarons are left out, and whether the crystal can be so doped or so heated isn't calculated.", "The remaining notes are on the crystal's structure and ground state.", "The gap in r²SCAN is typically 20 to 30% too narrow, by our tests."], "caution": "Some of these results are doubtful; see the notes after them.", "structure": {"cell": {"a": 3.827, "c": 21.758}, "sites": [["K", "3a", 0, 0, 0], ["Sc", "3b", 0, 0, 0.5], ["S", "6c", 0, 0, 0.231]], "relaxed_in": "r²SCAN", "starting_structure": "a measured one from the Crystallography Open Database"}, "values": {"net_doping_per_cm3": [1e+18, 1e+19, 1e+20, 1e+21], "seebeck_coefficient_microvolt_per_K": {"300 K": [-565, -368, -181, -54], "600 K": [-658, -460, -266, -104], "900 K": [-714, -516, -320, -143]}, "seebeck_coefficient_with_scattering_by_density_of_states_microvolt_per_K": {"300 K": [-512, -316, -138, -27], "600 K": [-603, -405, -213, -58], "900 K": [-655, -457, -262, -91]}, "seebeck_coefficient_by_axis_microvolt_per_K": {"a": {"300 K": [-566, -369, -183, -57], "600 K": [-662, -464, -270, -110], "900 K": [-720, -522, -326, -151]}, "c": {"300 K": [-561, -364, -177, -46], "600 K": [-646, -448, -253, -81], "900 K": [-689, -491, -294, -108]}}, "conductivity_over_relaxation_time_1e18_per_ohm_m_s": {"300 K": [0.042, 0.42, 4.1, 37], "600 K": [0.039, 0.39, 3.9, 35], "900 K": [0.037, 0.37, 3.6, 34]}, "conductivity_over_relaxation_time_by_axis_1e18_per_ohm_m_s": {"a": {"300 K": [0.048, 0.48, 4.7, 44], "600 K": [0.046, 0.46, 4.5, 43], "900 K": [0.044, 0.44, 4.4, 41]}, "c": {"300 K": [0.029, 0.29, 2.8, 23], "600 K": [0.026, 0.26, 2.5, 20], "900 K": [0.022, 0.22, 2.2, 18]}}, "fermi_level_above_the_conduction_band_bottom_eV": {"300 K": [-0.1, -0.04, 0.03, 0.19], "600 K": [-0.27, -0.15, -0.02, 0.18], "900 K": [-0.45, -0.27, -0.09, 0.15]}, "conductivity_mass_in_electron_masses": {"300 K": [0.68, 0.68, 0.69, 0.77], "600 K": [0.72, 0.72, 0.73, 0.8], "900 K": [0.77, 0.77, 0.78, 0.84]}, "seebeck_mass_in_electron_masses": {"300 K": [1.7, 1.7, 1.8, 1.8], "600 K": [1.8, 1.8, 1.8, 1.9], "900 K": [1.8, 1.8, 1.8, 1.9]}, "highest_power_factor_over_relaxation_time_1e10_W_per_m_K2_s": {"300 K": 14, "600 K": 39, "900 K": 69}, "doping_at_that_power_factor_per_cm3": {"300 K": 2e+20, "600 K": 6e+20, "900 K": 1e+21}, "seebeck_coefficient_at_that_power_factor_microvolt_per_K": {"300 K": -128, "600 K": -135, "900 K": -143}, "gap_of_these_bands_eV": 2.78}, "ground_state": {"method": "r²SCAN", "program": "dft", "energy_above_hull_meV_per_atom": 0, "magnetic_order": "none"}, "notes_on_the_results": {"notes": ["The bands are r²SCAN's, corrected by a fit to HSE06's own levels at 58 k-points. Near the edges the fit misses a point that is left out of it by about 1 meV, on average.", "The bands have a gap of 2.78 eV, against a gap of 2.10 eV in r²SCAN with spin–orbit coupling.", "Within 0.3 eV of their bottom, the conduction bands have minima at the zone-boundary point k = (0, 0.5, 1) (3 valleys). Here k is in the reciprocal axes of the conventional cell. Valleys with a barrier of under 15 meV between them count as one.", "The highest power factor is sought among the dopings of 10¹⁷ to 10²¹ per cm³ that give the coefficient the carriers' own sign, and leave the Fermi level within 0.5 eV of the gap. At 900 K it is still rising at one of those limits."]}, "run_times": {"this_property": ["r²SCAN+SOC single point with band energies, 4 runs (4 atoms, 108 k-points): from 5 s (bands at 4 k-points) to 14 s (bands at 50 k-points) on 4 vCPUs (AMD EPYC), summing to 32 s.", "r²SCAN+SOC single point with band energies, 2 runs (4 atoms, 108 k-points): 7 s (bands at 151 k-points) and 8 s (bands at 110 k-points) on 16 vCPUs (AMD EPYC).", "Gaussian-process model of a hybrid's correction to the bands, 3 runs: 1 s each on 4 vCPUs (AMD EPYC), summing to 3 s.", "HSE06+SOC single point with band energies, 2 runs (4 atoms, 50 k-points, light settings): 22 s (bands at 20 k-points) and 29 s (bands at 28 k-points) on 16 vCPUs (AMD EPYC).", "BoltzTraP2, band interpolation and Boltzmann transport (4 atoms, 6 bands, 273 irreducible k-points): 5 s on 4 vCPUs (AMD EPYC).", "BoltzTraP2, band interpolation and search for valleys (4 atoms, 6 bands, 273 irreducible k-points): 3 s on 4 vCPUs (AMD EPYC).", "Together these used 20 vCPU-minutes."]}}